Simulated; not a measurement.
{"material": "amorphous In₁₁Sn₇Se₅₂Te₃₀", "nominal_atomic_percent": {"In": 11.0, "Se": 52.0, "Sn": 7.0, "Te": 30.0}, "how_its_cells_were_made": "A learned potential (a NEP) cooled 6 melts of about 100 atoms (starting temperature 1200 K) at 0.7 to 2.1 K/ps, under 0.3 GPa, and another, PET-MAD, annealed them. VASP, in r²SCAN+rVV10 without spin, then relaxed each glass's atoms and volume at 0 K. The melts were cooled under a load, which was chosen to bring six trial glasses near their measured densities. So fast a quench leaves more disorder than a real glass has, and the composition may really crystallise or unmix.", "cells": 6, "density": {"method": "The volume that VASP's r²SCAN+rVV10 gave after the learned potential's quench.", "known_error": "It was about 4% under the measured density in 32 chalcogenide glasses and films.", "g_per_cm3": 5.31}, "thermal_conductivity": {"method": "Calculated by the harmonic theory of Allen and Feldman, in r²SCAN+rVV10 without spin, by our plane-wave PAW DFT code. That relaxed each cell's atoms again at its volume, to 0.003 eV/Å, and found its force constants by perturbation theory, at 300 eV and Γ. They were interpolated to 4×4×4 wavevectors, with the long-ranged forces of the Born charges. Those forces are left out in cells 1, 3, 5 and 6, where the filled and empty levels at that k-point, which may be a defect's, lie within 0.5 eV, and the levels there are smeared by 0.05 eV. A mode's diffusivity sums its couplings to the others by the heat flux, and we gave that sum's delta function a Gaussian's standard deviation of 0.3 to 0.34 meV, which is four spacings of the lower half of the modes. The modes have Bose–Einstein statistics, and the structure is frozen at every temperature. Anharmonicity, the long free paths of sound waves, any electrons' heat and a film's interfaces are left out.", "known_error": "It usually reads low, and it failed its check on changes. For about 35 chalcogenide glasses and films at room temperature, it gave a median of about 0.75 of the measured value, and 0.6 to 1.15 for eight in ten. Most bulk selenides read about 0.7, as did Ge₂Sb₂Te₅, the best-measured film, while one laboratory's films and two Te-rich glasses mostly read high. It followed the changes among bulk Ge–Ga–Se glasses, but among like tellurides it did worse than assuming none. Other temperatures are unchecked, and many such glasses soften or crystallise below 600 K.", "numerical_tests": "In tests on about ten chalcogenide cells, another k-point moved the value at 300 K by up to 4%, and the recommended 500 eV by about 1% at most. Leaving out the Born charges' forces lowered it by 2 to 6%. VASP's force constants, with our own sum, gave 7% more in one cell. Twice the atoms moved GeSe₂'s by −1 ± 3%.", "cautions": ["Some of these results are doubtful; see the notes after them."], "at_300_k_w_per_m_k": 0.151, "its_standard_error_over_the_cells": 0.003, "by_cell_at_300_k_w_per_m_k": {"1": 0.146, "2": 0.159, "3": 0.15, "4": 0.138, "5": 0.155, "6": 0.157}, "thermal_diffusivity_at_300_k_mm2_per_s": 0.118, "by_temperature_w_per_m_k": {"100 K": 0.14, "150 K": 0.146, "200 K": 0.149, "250 K": 0.15, "300 K": 0.151, "400 K": 0.152, "500 K": 0.152, "600 K": 0.152}, "notes_on_the_results": {"cautions": ["In cell 1, some interpolated modes away from Γ are imaginary, and are left out."]}}, "minimum_thermal_conductivity": {"method": "Cahill and Pohl's formula, for comparison, with the speeds of sound from Voigt's averages of VASP's r²SCAN+rVV10 elastic constants. For those a learned potential proposed how the ions follow a strain.", "known_error": "It reads high. For about 35 chalcogenides, the value at 300 K was a median 1.3 times the measured one, and 1.1 to 2.1 for eight in ten. Such cells' Young's moduli average about 14% under the measured ones, so the speeds are probably a little low.", "longitudinal_and_transverse_speeds_km_per_s": [2.36, 1.29], "at_300_k_w_per_m_k": 0.27, "at_high_temperature_w_per_m_k": 0.28}, "thermodynamics": {"method": "Our harmonic sums over the same r²SCAN+rVV10 modes of our DFT code, at constant volume.", "known_error": "They weren't checked against measurements. They leave out anharmonicity, expansion, the glass transition and the configurational entropy.", "heat_capacity_j_per_g_k": {"100 K": 0.194, "150 K": 0.22, "200 K": 0.232, "250 K": 0.237, "300 K": 0.241, "400 K": 0.244, "500 K": 0.246, "600 K": 0.247}, "vibrational_entropy_at_300_k_j_per_k_and_mole_of_atoms": 45.9, "zero_point_energy_mev_per_atom": 21.1}, "vibrations": {"method": "Our sums over the same harmonic r²SCAN+rVV10 modes and Allen–Feldman diffusivities of our DFT code, with the cells pooled. A participation ratio is 1 where all atoms share a mode's energy equally.", "known_error": "They weren't checked against measurements. In four cells of various glasses, VASP's wavenumbers agreed within about 5 cm⁻¹ (root mean square). So small a cell describes the lowest band poorly, and overstates a localised mode's participation ratio.", "columns": ["per cent of the modes", "their mean diffusivity in mm²/s", "per cent of the conductivity at 300 K", "their mean participation ratio at Γ", "per cent of the infrared intensity at Γ, by the Born charges of cells 2 and 4"], "by_wavenumber_per_cm": {"0 to 20": [2.7, 0.477, 11.4, 0.34, 0.6], "20 to 40": [10.9, 0.27, 25.6, 0.45, 3.3], "40 to 60": [14.2, 0.191, 23.7, 0.47, 6.1], "60 to 80": [13.3, 0.14, 16.2, 0.44, 6.4], "80 to 100": [11.0, 0.105, 9.9, 0.37, 9.2], "100 to 120": [6.4, 0.062, 3.4, 0.24, 6.0], "120 to 140": [4.7, 0.039, 1.5, 0.16, 11.1], "140 to 160": [6.9, 0.037, 2.1, 0.17, 10.6], "160 to 180": [8.0, 0.037, 2.5, 0.18, 13.8], "180 to 200": [6.7, 0.028, 1.5, 0.15, 11.4], "200 to 220": [7.6, 0.023, 1.4, 0.14, 10.1], "220 to 240": [5.7, 0.015, 0.7, 0.09, 8.5], "240 to 260": [1.6, 0.003, 0.0, 0.04, 2.8], "260 to 280": [0.3, 0.0, 0.0, 0.02, 0.1]}}, "notes_on_the_results": {"remarks": ["1 of the 6 melts showed Bragg peaks at first, and ended amorphous only when cooled again, faster."]}, "run_times": ["r²SCAN+rVV10 relaxation, perturbation theory and Allen–Feldman sums in our DFT code, 4 runs (96 to 102 atoms): 933 to 3,010 s each on 16 vCPUs (AMD EPYC).", "r²SCAN+rVV10 relaxation, perturbation theory with a field and Allen–Feldman sums in our DFT code, 2 runs (102 atoms): 2,895 to 2,919 s each on 16 vCPUs (AMD EPYC)."]}